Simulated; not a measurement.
{"formula": "Cs3Y3ZrS8", "space_group": "R-3m", "property": "band gap", "method": {"name": "HSE06, without phonons or spin–orbit coupling, but for the values that name the coupling", "program": "dft", "known_error": "In our tests on 150 semiconductors to which it gave 1 to 4 eV, HSE06 missed the measured gap by 0.3 eV on average, and was up to about 1 eV too narrow in ionic ones."}, "structure": {"cell": {"a": 7.923, "c": 24.435}, "sites": [["Cs", "9d", 0.5, 0, 0.5], ["Y", "9e", 0.5, 0, 0], ["Zr", "3a", 0, 0, 0], ["S", "6c", 0, 0, 0.2727], ["S", "18h", 0.1584, 0.8416, 0.0589]], "relaxed_in": "r²SCAN+rVV10", "starting_structure": "a calculated one from the Alexandria database"}, "values": {"band_gap_eV": 2.7, "gap_type": "direct", "valence_top_at": "Γ", "conduction_bottom_at": "Γ", "least_direct_gap_eV": 2.7, "band_gap_with_spin_orbit_eV": 2.67}, "ground_state": {"method": "r²SCAN+rVV10", "program": "dft", "energy_above_hull_meV_per_atom": 4, "band_gap_eV": 2.11, "magnetic_order": "none"}, "notes_on_the_results": {"notes": ["The gap with spin–orbit coupling is HSE06's, less the 0.03 eV that the coupling takes from the gap in r²SCAN on this structure."]}, "run_times": {"this_property": ["HSE06 single point with band energies (15 atoms, 25 k-points, bands at 3 k-points): 29 s on 16 vCPUs (Intel Xeon).", "r²SCAN single point, 2 runs (15 atoms): 12 s (25 k-points) and 21 s (108 k-points) on 4 vCPUs (Intel Xeon).", "r²SCAN single point with band energies, 2 runs (15 atoms, 25 k-points): 7 s (bands at 20 k-points) and 13 s (bands at 7 k-points) on 4 vCPUs.", "r²SCAN+SOC single point with band energies (15 atoms, 25 k-points, with a search for the band edges over many further k-points): 21 s on 16 vCPUs (Intel Xeon).", "Together these used 17 vCPU-minutes.", "Of these, the runs added for a study of the band edges with spin–orbit coupling (methods run: r²SCAN, r²SCAN+SOC) used 9.1 vCPU-minutes.", "A calculation may also rest on runs that weren't added for it."]}}